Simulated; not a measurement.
{"formula": "PrFe4P12", "space_group": "Im-3", "property": "the elastic constants, and the bulk, shear and Young's moduli", "method": {"name": "small strains, starting from the crystal as relaxed in r²SCAN+D3", "program": "our DFT code", "run_in": "r²SCAN+D3", "as_run": ["Our DFT code strained the relaxed crystal, in r²SCAN+D3."], "in_general": "The cell is strained slightly along each independent direction, its atoms are relaxed, and the elastic constants are read from the stresses, in the ground state's own method and magnetic order. The moduli are Hill's means for a dense polycrystal at 0 K. They say how a perfect crystal gives at first, and nothing of when it yields or breaks. Our DFT code, VASP or ABINIT gives the forces and stresses, and our own scripts fit the constants to them. Outside our DFT code they also relax the atoms, and they correct VASP's stress for its cutoff.", "caveats": ["Our PAW files hold the 4f electrons of Pr in the core, as those of a trivalent ion, so its 4f moments and levels are left out unless a method treats that shell by name."]}, "notes": ["Our DFT code strained the relaxed crystal, in r²SCAN+D3."], "structure": {"cell": {"a": 7.757}, "sites": [["Pr", "2a", 0, 0, 0], ["Fe", "8c", 0.25, 0.25, 0.25], ["P", "24g", 0, 0.1512, 0.3537]], "relaxed_in": "r²SCAN+D3", "starting_structure": "a measured one from the Crystallography Open Database"}, "values": {"bulk_modulus_in_GPa": 171, "shear_modulus_in_GPa": 134, "Young's_modulus_in_GPa": 318}, "notes_on_the_results": {"notes": ["Elastic constants in GPa (atoms relaxed under strains of about 2%): C₁₁ = 361, C₁₂ = 76.2, C₄₄ = 128.", "A polycrystal, by Hill's mean: bulk modulus 171 GPa, shear modulus 134 GPa, Young's modulus 318 GPa, Poisson's ratio 0.19."]}, "run_times": {"this_calculation": ["Our DFT code, r²SCAN+D3 relaxation in a fixed cell for the elastic constants, 2 runs (17 atoms, 10×10×10 k-mesh): 4.0 min (5 steps) and 4.4 min (4 steps) on 16 vCPUs (Intel Xeon)."]}}